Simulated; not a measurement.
{"formula": "Cr2MnRu", "space_group": "Pmmm", "property": "Mössbauer parameters", "of": {"nucleus": "99Ru"}, "method": {"name": "r²SCAN", "program": "dft", "known_error": "In our tests its isomer shifts missed 11 measured ones by 0.06 mm/s on average, of a range of 1.9."}, "notes": ["The parameters are for atoms at rest. Velocities are for the γ ray of 89.4 keV. The coupling is eQVzz, for the excited level's tabulated quadrupole moment Q of +231 mb (Stone, IAEA, INDC(NDS)-0833, 2021).", "The hyperfine field rests on the calculated magnetic order, leaves out its orbital and dipolar parts, which can be as large, and isn't given as a value. In our tests on two oxides, with parallel spins, it was 0.9 and 2.9 times the measured one.", "The isomer shift is against Ru metal, from the density at the nucleus by a straight line that is fitted to the measured shifts of 11 sites. Four of those are complex ions, which we calculated in salts of our own choice. We haven't compared this nucleus's calculated couplings with measured ones.", "The gradients are those of the magnetic state, whose order, uneven filling of the orbitals or slight distortion can give a site a gradient or an asymmetry that the structure's symmetry forbids.", "The remaining notes are on the crystal's structure and ground state.", "r²SCAN puts the magnetic metals Cr, Fe and Co too low in energy beside many of their compounds, so one that has been made can seem unstable, most of all where that element is among its competing phases.", "r²SCAN can give a metal moments that are too large, or that the real one lacks, and can choose the wrong order.", "r²SCAN's large moments on Cr made several metals' volumes over 5% too large in our tests."], "values": {"sites": {"Ru": {"isomer_shift_mm_per_s": -0.05, "quadrupole_coupling_mm_per_s": -0.14, "Vzz_1e21_V_per_m2": -1.8, "asymmetry": 0.72, "Vzz_axis": "along b", "contact_hyperfine_field_T": null}}}, "structure": {"cell": {"a": 2.991, "b": 4.224, "c": 4.257}, "sites": [["Cr", "1a", 0, 0, 0], ["Cr", "1f", 0.5, 0.5, 0], ["Mn", "1d", 0.5, 0, 0.5], ["Ru", "1g", 0, 0.5, 0.5]], "relaxed_in": "r²SCAN", "starting_structure": "a calculated one from the Alexandria database"}, "ground_state": {"method": "r²SCAN", "program": "dft", "energy_above_hull_meV_per_atom": 56, "magnetic_order": "ferrimagnetic"}, "notes_on_the_results": {"notes": ["At Ru the calculation gives a contact hyperfine field of −21.4 T, counted as positive along the crystal's net spin moment.", "By Löwdin's projections, Ru's d orbitals hold 7.49 electrons, and dxy + dx²−y² − (dxz + dyz)/2 − dz² is −0.12, with z along the axis of Vzz. These counts move charge from anions to cations, so they compare only between sites with like neighbours, and to about 0.03 electron. A positive imbalance makes Vzz more positive, but uneven p orbitals, which aren't counted, often outweigh it."]}, "run_times": {"this_property": ["r²SCAN single point with electric field gradients, 2 runs (4 atoms, spin-polarised): 2.9 min (18,468 k-points) and 4.3 min (7,280 k-points) on 16 vCPUs (Intel Xeon).", "r²SCAN single point (4 atoms, 3,872 k-points, spin-polarised): 64 s on 16 vCPUs (Intel Xeon).", "Together these used 2.2 vCPU-hours."]}}